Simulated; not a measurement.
{"formula": "BeS", "space_group": "F-43m", "property": "an insulator's gap by self-consistent GW, the same whatever the starting functional", "method": {"name": "QSGW, starting from the crystal as relaxed in r²SCAN", "program": "VASP 6.6.1; our DFT code", "as_run": ["QSGW, by VASP on top of our DFT code's G₀W₀, on the structure that r²SCAN relaxed in our DFT code, without spin–orbit coupling or phonons. Starting from HSE06, the levels and orbitals are iterated in both G and the screening."], "by_quantity": ["band gap, least direct gap: QSGW"], "in_general": "Quasiparticle self-consistent GW iterates the levels and orbitals until they reproduce themselves, so it doesn't depend on the starting functional. Its screening lacks the attraction between electrons and holes and is too weak, so its gaps were 0.55 eV wider than measured ones on average over 154 crystals (Großmann and colleagues, 2025). Spin–orbit coupling and phonons, which both narrow gaps, are left out. Our DFT code calculates the first step and VASP the further cycles. Our own scripts extrapolate the first step in plane waves and k-points, add the cycles' change, corrected for their coarse mesh, and interpolate onto denser bands."}, "notes": ["QSGW, by VASP on top of our DFT code's G₀W₀, on the structure that r²SCAN relaxed in our DFT code, without spin–orbit coupling or phonons. Starting from HSE06, the levels and orbitals are iterated in both G and the screening."], "structure": {"cell": {"a": 4.869}, "sites": [["Be", "4a", 0, 0, 0], ["S", "4c", 0.25, 0.25, 0.25]], "relaxed_in": "r²SCAN", "starting_structure": "a measured one from the Crystallography Open Database"}, "values": {"band_gap_by_QSGW_in_eV": 5.4, "least_direct_gap_by_QSGW_in_eV": 8.1}, "notes_on_the_results": {"notes": ["Band gap by QSGW: 5.40 eV, indirect, from Γ to X. The least direct gap is 8.10 eV, at a point near k = (0.1, 0.04, 0.01). Here k is in the reciprocal axes of the conventional cell.", "Between the two edge states HSE06 gives a gap of 4.09 eV, one step of GW from it gives 5.04 and QSGW gives 5.40."], "on_the_method": {"caveats": ["The numerical error is about ±0.09 eV, its largest part from the first step's extrapolations."], "uncertainty_of_the_calculation": {"band gap": "0.09 eV"}}}, "run_times": {"this_calculation": ["Our DFT code, G₀W₀@HSE06 quasiparticle energies with their ground state, 2 runs (2 atoms, 70 bands, 100 eV screening cutoff): 20 s (6×6×6 k-mesh) and 28 s (4×4×4 k-mesh) on 4 vCPUs.", "Our DFT code, G₀W₀@r²SCAN quasiparticle energies with their ground state, 4 runs (2 atoms, 16 k-points): from 2 s (70 bands, 100 eV screening cutoff) to 52 s (968 bands, 600 eV screening cutoff) on 4 vCPUs, summing to 87 s.", "Our DFT code, r²SCAN single point with band energies (2 atoms, 7×7×7 k-mesh, bands at 13 k-points): 1 s on 4 vCPUs (AMD EPYC)."]}}